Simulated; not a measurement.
{"material": "amorphous Ga₂O₃", "defect": "Zr in place of Ga", "method": "These results are calculated by density functional theory, in the hybrid HSE06 unless a key names another functional. The film is modelled by 6 periodic cells, with no surface, which were chosen from 8 for a low energy and a wide gap. First the learned potential PET-MAD-S 1.6 quenched them from the melt at about 50 K/ps, with springs to keep hot anions from pairing. r²SCAN then aged each by keeping whichever of over 100 local disturbances lowered it, and r²SCAN+rVV10 relaxed it to zero stress. Plain r²SCAN then relaxed its atoms once more. Each site is a random Ga atom of a cell. The film only relaxes about the defect, and isn't melted or annealed with it, so an impurity that was there during growth may be bonded otherwise. Our plane-wave PAW DFT code relaxed each charge at fixed volume and spin, first in r²SCAN (500 eV) from distorted starts and from the neighbouring charges' structures, and then in HSE06 (450 eV) from the best of those, at the k-point (¼, ¼, ¼), with Γ too for the band edges. Spin–orbit coupling and zero-point motion are left out. Charged cells have Kumagai and Oba's correction, and vertical levels that of Gake et al., both in our own code, with the film's dielectric constants from perturbation theory in r²SCAN, at Γ in one to three of its cells.", "known_error": "In our tests, mostly on vacancies, H and main-group guests in oxides and nitrides, a site's thermodynamic level in HSE06 moved by 0.05 eV in VASP at the same structures (root mean square), by 0.2 in a cell four times as large, and by 0.2 with 60% more starts, which moved a mean of six sites by 0.1. Most hardly moved, and a few by 1 eV or more. Those starts moved HSE06's vertical levels by 0.4 eV, and formation energies in both HSE06 and r²SCAN by 0.2, apart from two sites in Si₃N₄. Where we compared them, HSE06's gaps of such cells lay from about 1.5 eV under measured ones (SiO₂ and AlN) to about 1 over (Nb₂O₅), so whether a level near an edge is in a real film's gap isn't settled.", "check_against_measurements": "In HSE06, eleven vertical levels in amorphous oxides were 0.9 eV from measured absorption, photoemission and detrapping energies (root mean square), which misses our bar of 0.6, though an absorption also has the attraction that these leave out. The error in a change was 1.2 eV, against 2.1 for predicting none. HSE06's thermodynamic levels in two silicate glasses failed against redox potentials in melts: under 80% of pairs were in order, and changes were worse than predicting none. A melt compensates each charge and these cells don't, and the errors follow the defect's charge, by about 1 eV for each unit.", "definitions": "A level is the Fermi level at which two relaxed charges are equal in energy, whatever barrier lies between them. A vertical level keeps the atoms of its first charge, and has no attraction between electron and hole. Each method's edges are its own highest filled and lowest empty levels of the same cell with nothing added. They can be tail states, and they and the film's own traps can lie on the miscoordinated atoms that a fast quench leaves. U is the level at which a charge gains an electron less that at which it loses one. It is given only at sites where every carrier is on or beside the defect, and the spin on the Zr changes in both steps with no bond between anions made or broken, so its mean needn't be the difference of the mean levels. A carrier counts as spread if under about half of it lies in a sphere of 15 atoms' volume. So small a cell can't hold a shallow, hydrogen-like state. A state with no unpaired electron is spin-restricted. Each method has its own state of each charge, which is the lowest that it found, except that one with a spread carrier has to be 0.7 eV lower to count, and one with a carrier trapped elsewhere 0.5 eV. Charges that weren't tried can be lower, as the film itself can trap further carriers. A bond is any contact within 0.45 Å of the covalent radii's sum that no third atom bridges at over 80°. Formation energies have the Fermi level at the method's own valence edge, and exchange atoms with ω-Zr and α-Ga. They leave out what the glass itself gained, where undoing the defect shows a gain. If the Zr held all the change, its formal valence would be the charge plus 3. An atom's spin or share is that in its Voronoi cell.", "charges_tried": ["+1", "0", "−1"], "site": "6 of 6", "place_angstrom": [1.14, 9.29, 4.59], "bonds_of_the_Ga_that_was_there_in_r2scan": "O at 1.90, O at 1.93, O at 1.93, O at 1.96, O at 2.07 Å", "the_host_cells_atoms_by_number_of_bonds_in_r2scan": {"Ga": {"4": 22, "5": 18, "6": 2}, "O": {"2": 3, "3": 56, "4": 4}}, "structure_before_relaxing_made_from_the_r2scan_host": {"lattice_angstrom": [[10.767, -0.296, 0.068], [-0.297, 10.896, -0.041], [0.068, -0.041, 10.843]], "positions_angstrom": {"Ga1": [8.13, 7.17, 9.25], "Ga2": [4.79, 4.86, 0.23], "Ga3": [2.76, 0.01, 2.78], "Ga4": [1.93, 0.48, 8.75], "Ga5": [10.46, 2.01, 8.88], "Ga6": [9.62, 10.47, 2.36], "Ga7": [2.63, 6.65, 9.75], "Ga8": [4.43, 1.13, 6.6], "Ga9": [5.37, 4.27, 3.19], "Ga10": [-0.05, 8.77, 7.74], "Ga11": [5.37, 4.88, 6.39], "Ga12": [1.69, 6.55, 6.71], "Ga13": [8.33, 4.07, 7.97], "Ga14": [5.57, 1.28, 2.25], "Ga15": [6.08, 7.31, 3.98], "Ga16": [6.95, 11.04, 4.67], "Ga17": [4.02, 10.32, 0.0], "Ga18": [9.45, 6.31, 5.85], "Ga19": [8.25, 4.19, 0.0], "Ga20": [6.28, 8.05, 6.69], "Ga21": [5.65, 3.15, 8.64], "Ga22": [2.65, 7.14, 3.75], "Ga23": [8.39, 2.48, 2.87], "Ga24": [3.41, 2.12, 11.18], "Ga25": [9.33, 2.96, 5.45], "Ga26": [10.01, 5.32, 2.82], "Ga27": [4.48, 9.49, 4.92], "Ga28": [5.53, 7.92, 10.11], "Ga29": [7.33, 6.42, 1.52], "Ga30": [8.85, 9.33, 5.57], "Ga31": [0.51, 1.8, 3.92], "Ga32": [7.67, 0.89, 7.79], "Ga33": [1.18, 8.7, 1.13], "Ga34": [2.63, 3.78, 7.97], "Ga35": [0.85, 4.3, 10.81], "Ga36": [6.8, 9.46, 1.71], "Ga37": [7.45, 1.35, 10.71], "Ga38": [3.2, 9.1, 7.88], "Ga39": [9.34, 10.01, 10.29], "Ga40": [2.76, 3.79, 5.13], "Ga41": [2.18, 4.18, 2.38], "O42": [0.66, 10.89, 3.37], "O43": [6.39, 8.95, 4.95], "O44": [4.17, 9.08, 9.45], "O45": [4.62, 4.16, 4.86], "O46": [1.85, 3.05, 0.83], "O47": [8.11, 0.2, 9.44], "O48": [8.92, 5.49, 1.32], "O49": [6.5, -0.11, 2.95], "O50": [2.04, 2.83, 3.69], "O51": [9.03, 2.27, 7.66], "O52": [2.38, 5.37, 3.85], "O53": [0.07, 2.28, 5.57], "O54": [6.5, 7.65, 8.47], "O55": [3.31, 2.58, 6.48], "O56": [-0.04, 7.01, 7.15], "O57": [5.67, 0.92, 0.41], "O58": [4.03, 4.42, 1.88], "O59": [1.33, 8.23, 2.96], "O60": [5.92, 6.48, 5.75], "O61": [3.74, 1.43, 2.11], "O62": [6.7, 3.9, 7.17], "O63": [8.67, 10.06, 3.92], "O64": [8.17, 10.5, 0.97], "O65": [7.73, 10.59, 6.42], "O66": [5.39, 0.42, 5.21], "O67": [0.04, 0.58, 9.38], "O68": [8.01, 1.86, 4.66], "O69": [8.22, 2.55, 1.02], "O70": [10.43, 9.47, 0.98], "O71": [10.1, 3.4, 10.07], "O72": [6.35, 2.79, 2.83], "O73": [1.39, 9.46, 8.58], "O74": [2.65, 9.86, 1.26], "O75": [4.5, 3.23, 10.19], "O76": [6.45, 5.7, 3.11], "O77": [9.35, 8.56, 9.07], "O78": [8.32, 7.74, 6.36], "O79": [4.35, 6.46, 10.46], "O80": [1.32, 7.36, -0.02], "O81": [1.92, 4.76, 6.51], "O82": [9.19, 4.58, 6.39], "O83": [7.26, 7.95, 2.61], "O84": [0.71, 5.12, 1.68], "O85": [3.22, 0.03, 7.41], "O86": [4.56, 8.86, 6.66], "O87": [2.82, 10.2, 4.4], "O88": [4.4, 4.49, 7.96], "O89": [2.01, 4.9, 9.48], "O90": [1.53, 2.37, 8.52], "O91": [10.02, 1.42, 2.63], "O92": [5.3, 9.14, 0.75], "O93": [4.32, 7.93, 3.7], "O94": [5.84, 1.42, 7.87], "O95": [7.25, 7.6, 0.01], "O96": [9.37, 3.82, 3.69], "O97": [3.19, 0.66, 10.14], "O98": [7.31, 2.98, 9.57], "O99": [10.65, 9.31, 6.05], "O100": [2.78, 7.21, 8.01], "O101": [6.56, 5.01, 0.49], "O102": [8.53, 5.39, 9.23], "O103": [2.04, 7.79, 5.41], "O104": [9.96, 6.56, 4.15], "Zr105": [1.14, 9.29, 4.59]}}, "gap_in_hse06_ev": 3.7, "gap_in_r2scan_ev": 2.48, "levels": [{"charges": "+1/0", "above_valence_edge_in_hse06_ev": null, "below_conduction_edge_in_hse06_ev": null, "notes_on_hse06": ["Here there is no value, as a carrier is spread over the cell at charge 0."]}, {"charges": "0/−1", "above_valence_edge_in_hse06_ev": null, "below_conduction_edge_in_hse06_ev": null, "notes_on_hse06": ["Here there is no value, as a carrier is spread over the cell at charge 0."]}, {"charges": "+1/−1", "above_valence_edge_in_hse06_ev": 4.09, "below_conduction_edge_in_hse06_ev": -0.39, "above_valence_edge_in_r2scan_ev": 3.14, "notes_on_hse06": ["Here it lies above the conduction edge, so charge −1 is at best metastable.", "Here a carrier lies mainly on the film's atoms beyond the defect's first neighbours at charge −1, in a trap that the film has anyway or that the defect made."]}], "states_in_hse06": [{"charge": "+1", "unpaired_electrons": 0, "lowest_of_the_charges_tried_at_fermi_levels": "throughout the gap", "formation_energy_in_r2scan_ev": -6.76, "correction_included_in_hse06_ev": 0.28, "bonds_of_the_added_Zr": "O at 2.07, O at 2.08, O at 2.12, O at 2.14, O at 2.22, O at 2.22, O at 2.55 Å", "unpaired_electrons_tried_in_either_method": [0], "starts": {"HSE06": 1, "r²SCAN": 6}, "largest_force_ev_per_angstrom": 0.04, "relaxed_positions_of_atoms_that_moved_over_0.15_angstrom": {"Ga16": [6.7, 11.33, 4.81], "Ga20": [6.16, 7.95, 6.74], "Ga27": [4.27, 9.49, 4.95], "Ga30": [8.52, 9.18, 5.54], "Ga33": [1.21, 8.67, 0.93], "O42": [0.7, 11.0, 3.16], "O43": [6.55, 8.89, 5.05], "O49": [6.66, -0.03, 3.03], "O59": [1.33, 8.08, 2.73], "O60": [5.7, 6.47, 5.74], "O63": [9.38, 9.42, 3.87], "O65": [7.7, 10.73, 6.29], "O66": [5.18, 0.41, 5.17], "O68": [7.92, 2.02, 4.72], "O78": [8.23, 7.56, 6.45], "O80": [1.29, 7.31, -0.18], "O87": [2.62, 10.06, 4.33], "O91": [9.82, 1.3, 2.78], "O99": [10.38, 9.21, 6.21], "O103": [1.9, 7.76, 5.32], "O104": [10.14, 6.61, 4.26], "Zr105": [0.59, 9.14, 4.36]}}, {"charge": "0", "unpaired_electrons": 1, "carriers": "some spread over the cell", "bonds_of_the_added_Zr": "O at 2.06, O at 2.09, O at 2.12, O at 2.14, O at 2.22, O at 2.22, O at 2.52 Å", "atoms_with_most_spin": [{"atom": "Ga32", "spin": 0.03, "from_the_added_atom_angstrom": 6.0, "bonds": "O at 1.84, O at 1.84, O at 1.92, O at 1.93 Å"}], "unpaired_electrons_tried_in_either_method": [1], "starts": {"HSE06": 2, "r²SCAN": 9}, "largest_force_ev_per_angstrom": 0.008, "relaxed_positions_of_atoms_that_moved_over_0.15_angstrom": {"Ga16": [6.71, 11.34, 4.8], "Ga20": [6.16, 7.95, 6.74], "Ga27": [4.29, 9.49, 4.93], "Ga30": [8.52, 9.18, 5.53], "Ga33": [1.21, 8.67, 0.92], "O42": [0.71, 10.99, 3.16], "O43": [6.54, 8.89, 5.05], "O49": [6.66, -0.03, 3.03], "O59": [1.34, 8.07, 2.72], "O60": [5.69, 6.47, 5.74], "O63": [9.39, 9.41, 3.86], "O65": [7.7, 10.73, 6.29], "O66": [5.18, 0.41, 5.16], "O68": [7.92, 2.04, 4.72], "O78": [8.23, 7.56, 6.45], "O80": [1.29, 7.31, -0.19], "O87": [2.62, 10.05, 4.33], "O91": [9.82, 1.3, 2.78], "O99": [10.39, 9.21, 6.21], "O103": [1.9, 7.76, 5.31], "O104": [10.15, 6.62, 4.27], "Zr105": [0.6, 9.12, 4.36]}}, {"charge": "−1", "unpaired_electrons": 0, "carriers": "some trapped elsewhere in the film", "formation_energy_in_r2scan_ev": -0.47, "correction_included_in_hse06_ev": 0.07, "bonds_of_the_added_Zr": "O at 1.92, O at 2.08, O at 2.13, O at 2.17, O at 2.19, O at 2.21, O at 2.71 Å", "shortest_new_or_shortened_unbridged_contacts_between_the_films_cations": ["Ga3–Ga27 at 2.43 Å"], "trapped_pairs": [{"what": "a pair of electrons", "mainly_on": [{"atom": "Ga3", "share": 0.28, "from_the_added_atom_angstrom": 3.2, "bonds": "O at 1.86, O at 1.95, O at 1.95, Ga at 2.43 Å"}, {"atom": "Ga27", "share": 0.16, "from_the_added_atom_angstrom": 3.3, "bonds": "O at 1.90, O at 1.93, O at 2.02, O at 2.08, Ga at 2.43 Å"}, {"atom": "O87", "share": 0.14, "from_the_added_atom_angstrom": 1.9, "bonds": "Ga at 1.90, Zr at 1.92 Å"}]}], "other_minima": [{"uncorrected_energy_over_this_in_hse06_ev": 0.5, "unpaired_electrons": 0, "carriers": "some spread over the cell"}], "unpaired_electrons_tried_in_either_method": [0, 2], "starts": {"HSE06": 2, "r²SCAN": 11}, "largest_force_ev_per_angstrom": 0.009, "relaxed_positions_of_atoms_that_moved_over_0.15_angstrom": {"Ga1": [7.99, 7.18, 8.95], "Ga3": [3.06, -0.23, 2.75], "Ga5": [10.46, 2.04, 9.04], "Ga6": [9.68, 10.32, 2.34], "Ga10": [-0.11, 8.69, 7.88], "Ga16": [6.69, 11.28, 4.86], "Ga18": [9.53, 6.22, 6.04], "Ga20": [5.85, 8.02, 6.66], "Ga27": [3.81, 9.78, 4.71], "Ga30": [8.47, 9.04, 5.66], "Ga31": [0.64, 1.65, 3.88], "Ga33": [1.2, 8.62, 0.99], "Ga35": [0.88, 4.54, 10.8], "O42": [0.88, 10.87, 3.16], "O43": [6.69, 8.72, 5.1], "O45": [4.7, 3.98, 4.85], "O46": [1.85, 3.22, 0.77], "O49": [6.67, -0.01, 3.07], "O52": [2.57, 5.31, 3.82], "O53": [0.1, 2.12, 5.51], "O54": [6.29, 7.75, 8.4], "O56": [0.04, 6.91, 7.34], "O59": [1.36, 8.11, 2.8], "O60": [5.57, 6.47, 5.74], "O63": [9.36, 9.47, 3.98], "O66": [5.18, 0.52, 5.21], "O67": [0.03, 0.63, 9.56], "O71": [10.13, 3.54, 10.1], "O74": [2.63, 9.77, 1.09], "O78": [8.28, 7.36, 6.76], "O80": [1.29, 7.25, -0.15], "O82": [9.34, 4.44, 6.43], "O85": [3.35, 0.18, 7.75], "O86": [4.36, 9.05, 6.42], "O87": [2.06, 10.05, 5.4], "O91": [9.94, 1.24, 2.78], "O95": [7.18, 7.54, -0.13], "O99": [10.22, 9.13, 6.32], "O103": [1.74, 7.51, 5.26], "O104": [9.96, 6.56, 4.3], "Zr105": [0.6, 9.16, 4.54]}}]}